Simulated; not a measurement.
{"formula": "BeO", "space_group": "P6_3mc", "property": "barrier to an ion's migration", "of": {"ion": "Be", "charge": 2, "mechanism": "vacancy", "path": "the easiest"}, "method": {"name": "HSE06 in a supercell, on paths from nudged elastic bands in the learned potential PET-MAD", "program": "The DFT code, with UPET 0.3.1 and ASE 3.30 for the paths", "known_error": "In our tests on 21 barriers of charged defects in insulators, nearly all of them vacancies, HSE06 missed the measured one by 0.16 eV on average and was too low in 17, where r²SCAN missed by 0.13 eV."}, "notes": ["The barrier is the least energy, above the lowest form of one isolated vacancy, at which the hops that were found join into an endless path. The energy to make the vacancy, its binding to other defects, and zero-point motion are left out.", "The potential's own values and the size corrections come from structures that the learned potential PET-MAD relaxed and DFT didn't. The potential was trained on r²SCAN, and has no notion of charge.", "Each energy has its own size correction, for the strain between the defect and its periodic copies, which the potential finds in a cell of 216 atoms. By a sum over point charges, the charge's interaction with its copies makes the barrier too high by about 0.6 eV divided by the static permittivity, which wasn't calculated.", "HSE06 samples the supercell's whole zone with one special k-point.", "The limiting hop is that of DFT's path, and needn't be the one that sets the potential's own barrier.", "Fixed settings of the search for hops, unless a run says otherwise: BFGS relaxes the defect's forms to 0.015 eV/Å or for 150 steps, whichever comes first. A band starts with 5 to 9 images between its ends, and has springs of 1 eV/Å² and the improved tangent. FIRE moves it to 0.3 eV/Å or for 25 steps, and then, with its top image climbing and looser limits for the others, to 0.04 eV/Å or for 80 steps. A band that passes a resting place is split there. A top image that hasn't settled is then moved on its own, by BFGS. A hop is given up if its ends relax to other places, if over 0.12 eV/Å is left on its top image, or if an atom jumps over 2.2 Å between images. In a larger cell BFGS relaxes each form and saddle to 0.01 eV/Å or for 110 steps, with a saddle kept from moving along its band. Any band still running 120 minutes into the search is stopped, and so is any relaxation at 180 minutes.", "Fixed settings of DFT's correction of a hop: it takes up to 10 quasi-Newton steps, which start from the potential's force constants and move no atom over 0.2 Å. They end once the next is predicted to change the energy by under 0.02 eV, or 0.06 after the last that is allowed, and that change is added. A saddle whose first forces reach 0.15 eV/Å (rms) is also tested by a step off it, if any step is left. HSE06 takes its own such steps after the semilocal functional's, from that one's geometry and force constants wherever it has settled the cell.", "The remaining notes are on the crystal's structure and ground state.", "The gap in r²SCAN is typically 20 to 30% too narrow, by our tests."], "caution": "Some of these results are doubtful; see the notes after them.", "values": {"barrier_eV": 1.38, "path_crosses_the_crystal": "in all three directions", "hops_calculated_in_DFT": [{"between": "two Be sites", "length_Å": 2.68, "saddle_above_the_lowest_form_eV": 1.38}, {"between": "two Be sites", "length_Å": 2.69, "direction": "along a", "saddle_above_the_lowest_form_eV": 1.83}], "neighbours_of_the_moving_ion": {"at_the_limiting_saddle": "2 O at 1.45 to 1.52 Å", "nearest_other_atom_there": "O at 2.19 Å", "nearest_O_there_had_they_not_moved": "1.24 to 1.45 Å", "nearest_O_when_it_is_on_its_lattice_site": "4 at 1.64 Å"}, "size_correction_in_the_barrier_eV": -0.26, "by_the_learned_potential_alone": {"barrier_eV": 1.63, "energies_along_the_limiting_hop_without_size_correction_eV": [0.0, 0.83, 1.99, 1.36, 0.66, 0.47, 0.0], "limiting_hop_bows_by_Å": 0.4}}, "structure": {"cell": {"a": 2.69, "c": 4.37}, "sites": [["Be", "2b", "1/3", "2/3", 0], ["O", "2b", "1/3", "2/3", 0.3777]], "relaxed_in": "r²SCAN", "starting_structure": "a measured one from the Crystallography Open Database"}, "ground_state": {"method": "r²SCAN", "program": "dft", "energy_above_hull_meV_per_atom": 0, "magnetic_order": "none"}, "notes_on_the_results": {"notes": ["The supercell has 72 atoms and repeats every 8.1 Å, with the crystal's lattice held. The vacancy is made by removing Be²⁺, against a uniform background charge, so no polaron goes with it. The lattice is r²SCAN's, and HSE06's own could give another barrier. The potential has no notion of charge, so its own energies may be those of another charge.", "For comparison, r²SCAN by the DFT code puts the limiting saddle 1.39 eV above the same form of the vacancy, with the same correction for the cell's size, where HSE06 has 1.38.", "On the vacancy and the saddle as r²SCAN had relaxed them, HSE06 found forces of 0.03 and 0.03 eV/Å (rms), so small that the gain from relaxing was only estimated.", "In the supercell the potential has 1.62 eV for the saddle that limits its own easiest path, and on the same structures, with no atom moved, a second potential, PET-OMat, has 1.41 eV.", "The search follows a limited number of forms and hops, and can miss a lower path. Of 3 candidate hops, 2 were followed to a saddle."]}, "run_times": {"this_property": ["HSE06 single point, 4 runs: from 2 s (4 atoms, 144 k-points) to 24 s (71 atoms, 1 k-point, charged cell) on 16 vCPUs (AMD EPYC), summing to 69 s.", "r²SCAN single point, 14 runs: from 1 s (4 atoms, 144 k-points) to 12 s (71 atoms, 1 k-point, charged cell) on 4 vCPUs (AMD EPYC), summing to 2.1 min.", "The learned potential PET-MAD, relaxations and nudged elastic bands for a vacancy's hops (71 atoms, at least 2 paths, minima and saddles relaxed again with 215 atoms): 4.8 min on 16 vCPUs (AMD EPYC).", "The learned potential PET-MAD, finite-difference Hessian to precondition DFT's steps, 3 runs (71 atoms): 47 to 57 s each on 4 vCPUs (Intel Xeon), summing to 2.5 min.", "Together these used 1.9 vCPU-hours."]}}